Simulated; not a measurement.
{"property": "core-level binding energies and their shifts (XPS)", "surface": "Si(100)-(2×1), with one F on each dimer atom", "species": "CF2 (difluorocarbene), after a reaction on the surface. Its C is bonded to 2 Si of the surface. It has gone into one of the slab's bonds. Within the slab 1 Si–Si bond opened.", "structure_from": "r²SCAN+rVV10 in our DFT code relaxed it, after a search with a learned potential. That search was for the whole adsorbate and met this product on the way, so other products may lie lower, and the barrier to it wasn't calculated. In that functional it lies at -2.66 eV from the clean slab and the free adsorbate.", "series": ["Core levels of the products of the adsorption of CF2 on Si(100), changing how the surface is ended"], "slab": "The slab was cut from the bulk crystal, with 7 atomic layers and an H-capped back. The lowest 2 layers and their H are held. Here its cell has 56 Si, 16 H, 10 F and C in all, on 1.18 nm², which makes 0.85 of the added species per nm².", "definition": "A binding energy is the energy that takes one electron out of that atom's core shell, with the other electrons relaxed and the nuclei held, as in the main line of an X-ray photoelectron spectrum (XPS). It counts from the clean face's vacuum level, with the substrate's own lines held where they are on the clean face, as spectra are aligned in practice. A measured spectrum counts from the sample's Fermi level, and so lies several eV lower, so it's the distances between the lines here, the substrate's included, that compare with one. A shift is this line less the other, so that a positive one is a higher binding energy. Its initial-state part is the change in the depth of the shell's Kohn–Sham level without a hole, and its final-state part is the rest, which is negative where the hole is better screened. Satellites, multiplets and vibrations are left out.", "method": "Plane-wave PAW DFT in VASP 6.6.1, in r²SCAN, HSE06 and PBEsol, all on that one structure, with a cutoff of 450 eV, real-space projectors, Gaussian smearing of 0.05 eV, a shifted 2×2 mesh, and the Coulomb kernel cut off across the vacuum. The PAW files are Si_GW, H, F and C. Each energy is the difference of two self-consistent total energies, with and without the hole (ΔSCF). The hole is spherical and has no spin, and the rest of the core is frozen. The runs have no spin. The electron leaves the slab. Our own classical correction turns the thin slab, with a hole in every cell, into a thick solid with one hole. It treats the hole as a charge in a layered dielectric (after Komsa and Pasquarello, Phys. Rev. Lett. 110, 095505, 2013), whose permittivity is the slab's own answer to a field in r²SCAN. With a hole the bands' fillings are held, with few or no empty bands, so VASP's warnings of too few bands and of their order are expected. The energy is minimised until a step gains under 3 meV, or for at most 16 steps (twice, if those still gain over 30), in PBEsol from the ground state's orbitals, and then in each other functional from the last one's. That aims at the state which grows out of the ground state, though where the hole pulls an empty level down, electrons can drift into it. HSE06 took one point of that mesh, plus r²SCAN's change from there to the whole mesh. Charges are Bader's, from critic2, and count the hole's own. They're only a rough guide to a shift, since a hole makes its atom's basin swell, and the border between two atoms of one element moves easily. So a species' gain of Bader electrons overstates what the hole draws from the slab, most of all where its atom is bonded to the surface. A bond here is a distance within about 0.4 Å of the sum of two covalent radii.", "scale": "The calculation gives only differences, so each functional is made to match one measured line of each element, which no shift depends on: C 1s at 290.84 eV in CH4 gas (as given by Wang and Chong, 2025); F 1s at 694.31 eV in HF gas (as given by Beach, 1985); Si 2p3/2 at 107.1 eV in SiH4 gas (our estimate from the 107.3 eV that Ozaki et al., 2016 give for Si 2p, which we take for the doublet's centre).", "known_errors": "Our lab check was on bare and ended faces of Si, Ge, diamond and SiC, small organic molecules on Si and Ge, and bare III–V faces. r²SCAN missed 31 measured shifts between two lines of one element in one sample by 0.12 eV on average, or 25% of their mean size (HSE06 by 0.12 eV and PBEsol by 0.14 eV), and by 0.6 at most, and had the right sign in 24 of the 25 of 0.2 eV or more. It missed 6 distances between lines of unlike elements by 0.17 eV on average, or 0.06% (HSE06 by 0.16 eV and PBEsol by 0.24 eV), and by 0.3 at most. In a change of those from one species or surface to another it missed by 0.23 eV, or 25% of the changes' mean size. That met our own marks. On the molecules by which we chose the PAW files, r²SCAN's shifts differed on average from those of all-electron PySCF, whose whole core relaxes, by 0.05 eV for C (1%; 10 molecules; 0.03 eV in the final-state part alone), 0.03 eV for F (3%; 8 molecules; 0.01 eV in the final-state part alone) and 0.18 eV for Si (7%; 6 molecules; 0.11 eV in the final-state part alone). In tests on a few insulators and semiconductors, a line moved by 0.03 eV on average and 0.16 at most with the holes twice as far apart, at the same coverage (21 holes, in PBEsol); by 0.03 eV on average and 0.10 at most with a thicker slab (9 holes, in PBEsol); by 0.01 eV on average and 0.08 at most with a finer k-mesh (15 holes, in PBEsol); by 0.03 eV on average and 0.13 at most with a cutoff of 600 eV and exact projectors (9 holes, in r²SCAN). No shift of a surface species from a free molecule was checked against measurements, and such a one also has the error of the face's vacuum level. The lines are for this coverage, and include the field of the species in the other cells. In three PBEsol tests outside metals, a quarter of the coverage moved a line by 0.14 to 0.37 eV, or 14 to 27% of the species' change to the vacuum level. A line also depends on its structure: bonds 0.02 Å shorter moved one molecule's Hf 4f by 0.22 eV.", "substrate": {"about": "Its own lines are of a hole on one atom near the clean slab's middle, which is only 6 Å under its outermost atoms, moved by their initial-state shifts to the mean of that element's atoms there.", "binding_energy_eV": {"Si 2p3/2": {"r²SCAN": 105.54, "HSE06": 105.72, "PBEsol": 105.63}}, "standard_deviation_of_those_atoms'_levels_in_r²SCAN_eV": {"Si": 0.11}, "electronic_permittivity_in_the_slab's_middle_in_r²SCAN": 10.9, "change_of_the_vacuum_level_from_the_clean_face's_in_r²SCAN_eV": 0.15}, "lines": [{"line": "C 1s", "atom": "C1", "which_is": "C in CF2, bonded to 2 F, and to 2 Si of the surface", "atoms_like_it_with_itself": 1, "bond_lengths_ang": {"F": [1.39, 1.39], "surface Si": [1.94, 1.94]}, "height_over_the_clean_face's_outermost_heavy_atom_ang": -0.5, "binding_energy_eV": {"r²SCAN": 293.61, "HSE06": 293.83, "PBEsol": 293.6}, "shifts": [{"from": "free CF2's C bonded to 2 F", "eV": {"r²SCAN": -4.59, "HSE06": -4.73, "PBEsol": -4.52}, "initial-state_part_in_r²SCAN_eV": -0.24, "final-state_part_in_r²SCAN_eV": -4.35}], "in_r²SCAN": {"bader_charge_without_and_with_the_hole_e": [-0.05, -0.28], "species'_gain_of_bader_electrons_with_the_hole": 0.5, "correction_for_the_hole's_images_already_included_eV": 2.46}}, {"line": "F 1s", "atom": "F2", "which_is": "F in CF2, bonded to C", "atoms_like_it_with_itself": 2, "bond_lengths_ang": {"C": [1.39]}, "height_over_the_clean_face's_outermost_heavy_atom_ang": 0.3, "binding_energy_eV": {"r²SCAN": 692.12, "HSE06": 692.14, "PBEsol": 692.11}, "shifts": [{"from": "free CF2's F bonded to C", "eV": {"r²SCAN": -3.37, "HSE06": -3.32, "PBEsol": -3.42}, "initial-state_part_in_r²SCAN_eV": -0.61, "final-state_part_in_r²SCAN_eV": -2.76}], "in_r²SCAN": {"bader_charge_without_and_with_the_hole_e": [-0.65, 0.05], "species'_gain_of_bader_electrons_with_the_hole": 0.35, "correction_for_the_hole's_images_already_included_eV": 2.63}}, {"line": "Si 2p3/2", "atom": "Si3", "which_is": "surface Si bonded to F and 2 Si, and to C of the species", "atoms_like_it_with_itself": 2, "bond_lengths_ang": {"F": [1.6], "Si": [2.34, 2.34], "species C": [1.94]}, "height_over_the_clean_face's_outermost_heavy_atom_ang": -1.4, "binding_energy_eV": {"r²SCAN": 106.86, "HSE06": 107.03, "PBEsol": 106.8}, "shifts": [{"from": "the substrate's own line", "eV": {"r²SCAN": 1.32, "HSE06": 1.31, "PBEsol": 1.17}, "initial-state_part_in_r²SCAN_eV": 0.66, "final-state_part_in_r²SCAN_eV": 0.66}], "in_r²SCAN": {"bader_charge_without_and_with_the_hole_e": [1.4, 0.43], "correction_for_the_hole's_images_already_included_eV": 2.34}}], "agreement_of_the_functionals": {"shifts_whose_sign_they_agree_on": 3, "shifts_whose_sign_they_disagree_on": 0, "their_mean_span": "0.16 eV, or 5% of the shifts' mean size"}, "clean_face's_top_atoms'_binding_energies_in_r²SCAN_eV": ["F bonded to Si, 0.0 Å deep: 691.65", "Si bonded to F and 3 Si, 1.5 Å deep: 106.64", "Si bonded to 4 Si, 2.7 Å deep: 105.44"], "structure": {"about": "In Å, with z along the outward normal. The atoms with lines are numbered, and the rest of the species and the slab's nearest atoms follow.", "cell_ang": [[10.872, 0.0, 0.0], [0.0, 10.872, 0.0], [0.0, 0.0, 21.0]], "atoms": ["C1 0.00 0.00 0.00", "F2 0.79 0.79 0.84", "Si3 1.19 -1.20 -0.94", "F -0.78 -0.78 0.84", "F 2.01 -2.01 0.17", "Si -1.20 1.19 -0.94", "Si -0.06 -2.69 -2.23", "Si 2.69 0.06 -2.23", "F -2.01 2.01 0.17", "F 1.46 3.97 0.50", "F 3.97 1.46 0.50", "F -1.46 -3.97 0.50", "F -3.97 -1.46 0.50", "Si 0.06 2.69 -2.23", "Si -2.69 -0.06 -2.23", "Si 1.86 3.58 -1.00", "Si -1.86 -3.58 -1.00", "Si 3.58 1.86 -1.00", "Si -3.58 -1.86 -1.00"]}, "run_times": ["the ground state of a slab in VASP, in PBEsol and then r²SCAN, with its answer to a field (83 atoms): 415 s on 16 vCPUs (AMD EPYC).", "the ground state of a slab in VASP, in PBEsol and then r²SCAN and then HSE06 (83 atoms): 571 s on 16 vCPUs (Intel Xeon).", "a core hole of a slab in VASP, in PBEsol and then r²SCAN, 3 runs (83 atoms): 241 to 292 s each on 16 vCPUs (AMD EPYC, Intel Xeon).", "a core hole of a slab in VASP, in PBEsol and then r²SCAN and then HSE06, 3 runs (83 atoms): 324 to 360 s each on 16 vCPUs (Intel Xeon)."]}